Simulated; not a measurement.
{"formula": "Pd8AgSn2", "space_group": "Immm", "property": "Mössbauer parameters", "of": {"nucleus": "119Sn"}, "method": {"name": "r²SCAN", "program": "dft", "known_error": "In our tests its isomer shifts missed 27 measured ones by 0.12 mm/s on average, and its splittings were typically a quarter off, and too large for tin(II)."}, "notes": ["The parameters are for atoms at rest. Velocities are for the γ ray of 23.87 keV. The splitting has the sign of eQVzz, for the excited level's tabulated quadrupole moment Q of −132 mb (Stone, IAEA, INDC(NDS)-0833, 2021).", "The isomer shift is against CaSnO₃ or SnO₂, from the density at the nucleus by a straight line that is fitted to the measured shifts of 27 sites. How well it ranks similar crystals hasn't been tested.", "Spin–orbit coupling is left out, which can move the gradients at and beside Sn. In our tests it moved some heavy elements' by next to nothing, and Bi's in Bi₂Se₃ by over half."], "structure": {"cell": {"a": 4.168, "b": 7.267, "c": 12.021}, "sites": [["Pd", "4g", 0, 0.2909, 0], ["Pd", "4i", 0, 0, 0.1529], ["Pd", "8l", 0, 0.2295, 0.3404], ["Ag", "2b", 0, 0.5, 0.5], ["Sn", "4j", 0.5, 0, 0.3146]], "relaxed_in": "r²SCAN", "starting_structure": "a calculated one from the Alexandria database"}, "values": {"sites": {"Sn": {"isomer_shift_mm_per_s": 1.52, "quadrupole_splitting_mm_per_s": -0.18, "Vzz_1e21_V_per_m2": 2.12, "asymmetry": 0.3, "Vzz_axis": "along c"}}}, "ground_state": {"method": "r²SCAN", "program": "dft", "energy_above_hull_meV_per_atom": 43, "magnetic_order": "none"}, "notes_on_the_results": {"notes": ["By Löwdin's projections, Sn's valence shell holds 1.33 s and 2.60 p electrons, of which the p orbital along the axis of Vzz holds 0.85 electrons, and the two across it 0.87 each on average. These counts move charge from anions to cations, so they compare only between sites with like neighbours, and to about 0.03 electron. In our tests an imbalance of under 0.2 electron followed the gradient poorly. In a few test crystals an s electron was worth about +3.6 mm/s of shift, and a p electron −0.4."]}, "run_times": {"this_property": ["r²SCAN single point with electric field gradients (11 atoms, 1,080 k-points): 12 s on 16 vCPUs (AMD EPYC).", "r²SCAN single point with electric field gradients (11 atoms, 480 k-points): 55 s on 4 vCPUs (Intel Xeon).", "r²SCAN single point (11 atoms, 480 k-points): 76 s on 4 vCPUs (Intel Xeon).", "Together these used 12 vCPU-minutes."]}}